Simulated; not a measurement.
{"formula": "SrY2O4", "space_group": "Pnma", "property": "thermal expansion", "method": {"name": "the quasi-harmonic approximation to first order (Grüneisen's relation), by finite displacements in r²SCAN", "program": "The DFT code for the forces and stresses, with our own scripts for the phonons and their sums", "known_error": "In our test of r²SCAN on 31 insulators without moments, mostly simple and all bonded in three dimensions, the mean coefficient near 300 K was typically 9% from the measured one, and nine in ten were within 20%, while the seven whose axes were compared, all uniaxial, were typically 1 × 10⁻⁶/K off along an axis and 4 at worst, which a crystal that expands more may exceed."}, "notes": ["The phonons are frozen waves at 2 special wavevectors, in supercells of up to 56 atoms, with the crystal pulled and pushed by up to 0.8%.", "The modes and the stiffness are kept as at 0 K, so above 300 K a real crystal's coefficient usually rises further than these do.", "The full quasi-harmonic approximation, which lets the crystal soften as it swells and here, as a simplification, takes each frequency as a straight line in the strain, tends to overshoot in insulators.", "The listed modes are at the volume of 0 K, and their Grüneisen parameters are for pressure from all sides. A single mode's is less sure than a group's, above all at a low frequency.", "Left out are defects, melting and other changes of phase, and any anharmonicity beyond the modes' shift with strain.", "A mean coefficient is over the directions, and at one temperature unless a range is named. The bulk moduli are Reuss's bound. Those at 0 and 300 K are the static lattice's at those temperatures' volumes, so they have only the softening that comes from swelling. The modes are grouped by frequency, and their Grüneisen parameters are weighted by heat capacity. Those, the thermal pressures and any compliances are at the volume of 0 K with zero-point motion, and the mean coefficient is the thermal pressure over three times the modulus there.", "Wavevectors q are in the reciprocal axes of the conventional cell.", "The remaining notes are on the crystal's structure and ground state.", "The gap in r²SCAN is typically 20 to 30% too narrow, by our tests."], "caution": "Some of these results are doubtful; see the notes after them.", "structure": {"cell": {"a": 10.072, "b": 3.409, "c": 11.92}, "sites": [["Sr", "4c", 0.2472, 0.25, 0.1496], ["Y", "4c", 0.0769, 0.25, 0.3879], ["Y", "4c", 0.0771, 0.25, 0.8895], ["O", "4c", 0.075, 0.25, 0.5773], ["O", "4c", 0.2886, 0.25, 0.8249], ["O", "4c", 0.3742, 0.25, 0.5199], ["O", "4c", 0.4853, 0.25, 0.2839]], "relaxed_in": "r²SCAN", "starting_structure": "a measured one from the Crystallography Open Database"}, "values": {"mean_linear_expansion_at_300_K_1e-6_per_K": 10.3, "expansion_by_axis_at_300_K_1e-6_per_K": {"a": 14.9, "b": 8.3, "c": 7.7}, "thermal_pressure_by_axis_at_300_K_MPa_per_K": {"a": 3.6, "b": 4.0, "c": 3.3}, "compliances_at_0_K_per_TPa": {"S11": 6.79, "S22": 4.36, "S33": 5.29, "S12": -1.32, "S13": -1.34, "S23": -1.27}, "mean_linear_expansion_by_temperature_1e-6_per_K": {"100 K": 5.4, "200 K": 8.9, "300 K": 10.3, "400 K": 10.9, "500 K": 11.3, "700 K": 11.6, "1000 K": 11.8, "1300 K": null}, "mean_linear_expansion_from_300_to_1000_K_1e-6_per_K": 11.4, "fully_quasi_harmonic_expansion_at_300_K_1e-6_per_K": 10.8, "mean_gruneisen_parameter_at_300_K": 1.52, "mean_frequency_by_third_of_the_modes_cm-1": {"lowest": 126, "middle": 275, "highest": 450}, "gruneisen_parameter_by_third_of_the_modes": {"lowest": 1.9, "middle": 1.4, "highest": 1.2}, "part_of_mean_expansion_by_third_of_the_modes_1e-6_per_K": {"lowest": 4.8, "middle": 3.3, "highest": 2.2}, "thermal_pressure_at_300_K_MPa_per_K": 3.6, "zero_point_swelling_percent_of_volume": 0.65, "volume_at_300_K_Å3_per_atom": 14.8, "density_at_300_K_g_per_cm3": 5.28, "static_bulk_modulus_GPa": 118, "bulk_modulus_at_0_K_GPa": 116, "bulk_modulus_at_300_K_GPa": 115, "heat_capacity_at_constant_pressure_at_300_K_J_per_K_mol_atoms": 21.2, "specific_heat_at_300_K_J_per_g_K": 0.451, "calculated_wavevectors": [{"at": "q = (0, 0, 1/2)", "percent_of_zone": 50.0, "modes_as_cm-1_and_gruneisen_parameter": [[45, 0.4], [45, 0.4], [47, 2.1], [47, 2.1], [80, 4.3], [80, 4.3], [86, 1.5], [86, 1.5], [89, 3.6], [89, 3.6], [99, 1.8], [99, 1.8], [101, 1.8], [101, 1.8], [105, 1.1], [105, 1.1], [111, 0.8], [111, 0.8], [115, 1.2], [115, 1.2], [132, 3.0], [132, 3.0], [136, 1.4], [136, 1.4], [159, 1.8], [159, 1.8], [163, 2.8], [163, 2.8], [186, 1.67], [186, 1.67], [211, 1.3], [211, 1.3], [216, 1.4], [216, 1.4], [222, 1.0], [222, 1.0], [225, 1.34], [225, 1.34], [264, 0.74], [264, 0.74], [267, 2.42], [267, 2.42], [272, 2.17], [272, 2.17], [293, 2.21], [293, 2.21], [294, 1.04], [294, 1.04], [305, 1.28], [305, 1.28], [314, 1.51], [314, 1.51], [321, 1.42], [321, 1.42], [328, 1.95], [328, 1.95], [348, 1.93], [348, 1.93], [353, 1.57], [353, 1.57], [373, 1.21], [373, 1.21], [387, 0.7], [387, 0.7], [414, 1.54], [414, 1.54], [416, 1.51], [416, 1.51], [422, 1.52], [422, 1.52], [429, 0.98], [429, 0.98], [474, 1.03], [474, 1.03], [483, 0.89], [483, 0.89], [539, 0.88], [539, 0.88], [556, 0.94], [556, 0.94], [593, 0.98], [593, 0.98], [619, 0.93], [619, 0.93]]}, {"at": "q = (0, 1/2, 1/2)", "percent_of_zone": 50.0, "modes_as_cm-1_and_gruneisen_parameter": [[98, 3.7], [98, 3.7], [99, 2.7], [99, 2.7], [102, 4.1], [102, 4.1], [106, 3.1], [106, 3.1], [146, 0.4], [146, 0.4], [146, 0.6], [146, 0.6], [150, 0.5], [150, 0.5], [151, 0.6], [151, 0.6], [161, 0.9], [161, 0.9], [166, 1.4], [166, 1.4], [180, 1.47], [180, 1.47], [182, 1.49], [182, 1.49], [184, 1.34], [184, 1.34], [200, 1.45], [200, 1.45], [200, 1.67], [200, 1.67], [217, 0.87], [217, 0.87], [251, 0.84], [251, 0.84], [253, 0.99], [253, 0.99], [267, 1.58], [267, 1.58], [270, 1.51], [270, 1.51], [282, 1.24], [282, 1.24], [282, 1.52], [282, 1.52], [296, 1.45], [296, 1.45], [299, 1.41], [299, 1.41], [325, 1.08], [325, 1.08], [326, 1.44], [326, 1.44], [345, 1.59], [345, 1.59], [357, 1.25], [357, 1.25], [362, 1.15], [362, 1.15], [376, 1.1], [376, 1.1], [382, 1.22], [382, 1.22], [394, 1.07], [394, 1.07], [400, 1.81], [400, 1.81], [409, 0.99], [409, 0.99], [412, 1.23], [412, 1.23], [425, 1.24], [425, 1.24], [442, 1.56], [442, 1.56], [443, 1.14], [443, 1.14], [528, 0.92], [528, 0.92], [532, 1.05], [532, 1.05], [534, 1.02], [534, 1.02], [546, 1.05], [546, 1.05]]}]}, "measured": ["Measured: density 5.28 g/cm³ (ceramic, 298 K, bulk density of sintered sample, 98.8% dense).", "Measured: density 5.28 g/cm³ (polycrystal, 298 K, 98.8% dense, geometric measurement).", "Measured: linear thermal expansion coefficient 10.7 10⁻⁶/K (CaFe2O4 type, orthorhombic, ceramic, 300 to 1773 K, differential dilatometer).", "Measured: linear thermal expansion coefficient 10.9 10⁻⁶/K (300 to 1273 K, high-temperature powder XRD).", "Measured: linear thermal expansion coefficient 10.7 10⁻⁶/K (polycrystal, 99% dense, 300 to 1773 K, dilatometry).", "Measured: linear thermal expansion coefficient 10.8 10⁻⁶/K (298 to 1273 K).", "Measured: volume 14.58 Å³/atom (diffraction)."], "ground_state": {"method": "r²SCAN", "program": "dft", "energy_above_hull_meV_per_atom": 0, "magnetic_order": "none"}, "notes_on_the_results": {"notes": ["As a check, a set that samples the zone more coarsely (one special wavevector, in a supercell of 56 atoms) gives a mean coefficient of 9.6 × 10⁻⁶/K and a mean Grüneisen parameter of 1.43, both at 300 K. Along an axis the two sets' coefficients differ by up to 1.2 × 10⁻⁶/K. Both sets were chosen by the learned potentials PET-OMAD and PET-MAD, which give 10.1 and 10.7 × 10⁻⁶/K for the mean coefficient at 300 K, on structures that the potentials relaxed and DFT didn't.", "By 1300 K its length along an axis has changed by over 1.7%, beyond which this first-order theory isn't trusted. At face value, and if the crystal stays solid, its mean coefficient is 11.8 × 10⁻⁶/K at 1300 K, which isn't counted as a result.", "In the coarser set of wavevectors, the Grüneisen parameters of the groups of modes differ by up to 0.14, and their mean frequencies by up to 17%.", "No mode at these wavevectors has a negative Grüneisen parameter.", "In DFT the crystal has no imaginary mode at the wavevectors that were calculated for these numbers, near the volume that zero-point motion gives it. It is stable throughout the zone in the learned potentials PET-OMAD, PET-MAD and PET-OMat, on structures that the potentials relaxed and DFT didn't.", "A separate calculation of its harmonic spectrum, by frozen waves, found no imaginary mode at its own wavevectors."]}, "run_times": {"this_property": ["The learned potential PET-OMAD, relaxation, and quasi-harmonic phonons in supercells (28-atom unit cell): 12 min on 4 vCPUs (AMD EPYC).", "The learned potential PET-MAD, relaxation, and quasi-harmonic phonons in supercells (28-atom unit cell): 17 min on 4 vCPUs (AMD EPYC).", "The learned potential PET-OMat, relaxation, and quasi-harmonic phonons in supercells (28-atom unit cell): 12 min on 4 vCPUs (AMD EPYC).", "r²SCAN single point, 194 runs: from 9 s (28 atoms, 81 k-points) to 43 s (56 atoms, 16 k-points, 528 eV cutoff) on 16 vCPUs, summing to 78 min.", "Together these used 24 vCPU-hours."]}}